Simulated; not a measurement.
{"formula": "Cs4Ag3CuF12", "space_group": "Im-3m", "property": "relaxed structure and formation energy", "method": {"name": "r²SCAN+U (U = 3 eV on Cu)", "program": "dft", "known_error": "On oxides, oxysalts and halides of mono- and divalent Cu in our tests, each left out of the fit of its elements' energies, it missed measured formation enthalpies by 0.02 eV per atom on average. Its competing phases and elements may have used any of our builds. Put on one zero, their energies agreed within 0.13 meV per atom in nine of ten, but about one magnetic run in fifty ended in another state."}, "notes": ["A learned potential took the relaxation's first steps, and DFT finished it. No distortion of lower symmetry was looked for, except any that an order of spins or orbitals brings, so the crystal may be unstable against one.", "The hull is built from a list of measured and predicted phases of these elements, in the same method. Most of those were relaxed by a learned potential and then loosely by DFT, which in a few left the potential's cell as it was.", "The energies of the metals with a U, and of O₂, F₂ and Cl₂, each have a shift that is fitted to measured formation enthalpies.", "The states at the Fermi level are averaged over about 0.1 eV.", "A label such as F1 counts that element's sites, in the structure's order.", "The formation energy is relative to bcc Cs, fcc Ag, Cu's fitted energy and F₂'s fitted energy.", "Our list of phases has no other structure of this formula, so none was compared.", "r²SCAN+U can choose the wrong magnetic order, or give one to a crystal that really has none."], "caution": "Some of these results are doubtful; see the notes after them.", "values": {"formation_energy_eV_per_atom": -2.161, "energy_above_hull_meV_per_atom": 8, "band_gap_eV": 0.0, "states_at_fermi_level_per_eV_per_atom": 0.13, "unenhanced_sommerfeld_coefficient_mJ_per_K2_per_mol_of_atoms": 0.3, "density_g_per_cm3": 5.64, "volume_Å3_per_atom": 16.89, "magnetic_order": "antiferromagnetic", "kind_of_order_is_decided_in_this_method": true, "net_moment_μB_per_formula_unit": 0.0, "dimensions_of_bonding": 3, "is_polar": false, "nearest_neighbours_Å": {"Cu–F": 1.92, "Ag–F": 2.19, "Cs–F": 3.1}, "neighbours": {"Cs": "12 F (6 at 3.10 and 6 at 3.11 Å) [CsF₁₂ cuboctahedron]", "Ag": "6 F (4 at 2.19 and 2 at 2.46 Å) [AgF₆ octahedron, uneven bonds]", "Cu": "6 F at 1.92 Å [CuF₆ octahedron]", "F1": "2 Ag at 2.19 Å (180° apart) and 4 Cs at 3.10 Å", "F2": "1 Cu at 1.92 Å, 1 Ag at 2.46 Å (Cu–F–Ag 180°) and 4 Cs at 3.11 Å"}, "shortest_distances_of_other_pairs_Å": {"Cs–Ag": 3.8, "Cs–Cu": 3.8}, "lowest_mixture_of_other_formulas": [{"formula": "CsAgF3", "space_group": "I4/mcm", "share_of_atoms": 0.75, "formation_energy_eV_per_atom": -2.098, "structure_is_from": "the Materials Project"}, {"formula": "Cs7Cu6F19", "space_group": "P2_1/c", "share_of_atoms": 0.2, "formation_energy_eV_per_atom": -2.425, "structure_is_from": "the Materials Project"}, {"formula": "CsCu2F5", "space_group": "P2_1/c", "share_of_atoms": 0.05, "formation_energy_eV_per_atom": -2.2}], "energy_above_that_mixture_meV_per_atom": 8}, "structure": {"cell": {"a": 8.774}, "sites": [["Cs", "8c", 0.25, 0.25, 0.25], ["Ag", "6b", 0, 0.5, 0.5], ["Cu", "2a", 0, 0, 0], ["F", "12d", 0.25, 0, 0.5], ["F", "12e", 0.2192, 0, 0]], "relaxed_in": "r²SCAN+U (U = 3 eV on Cu)", "before_relaxation": {"source": "a calculated one from the Alexandria database", "space_group": "Im-3m", "cell": {"a": 8.921}, "sites": [["Cs", "8c", 0.25, 0.25, 0.25], ["Ag", "6b", 0, 0.5, 0.5], ["Cu", "2a", 0, 0, 0], ["F", "12d", 0.25, 0, 0.5], ["F", "12e", 0.2215, 0, 0]]}}, "notes_on_the_results": {"notes": ["Through its 6 F, Ag shares corners with 4 Ag (Ag–F–Ag 180°) and 2 Cu. Through its 6 F, Cu shares corners with 6 Ag. That count leaves out Cs.", "The relaxed crystal is itself among the listed phases, one from Alexandria.", "Occupations of the d shells' natural orbitals, out of 1 for each spin, with U = 3 eV on Cu: Cu, majority 0.99 × 5 and minority 0.99 × 3, 0.46 × 2.", "The electrons with a U may settle in several states, and this is the lowest that a search found in this cell.", "The crystal comes out as a metal with its U, which suits insulators: a U favours moments, and an order of charges or orbitals that would open a gap can be missed."]}, "run_times": {"relaxation_and_ground_state": ["The learned potential PET-MAD, first guess at the structure, which DFT may not use (20 atoms): 13 s on 4 vCPUs (Intel Xeon).", "r²SCAN+U single point, 24 runs: from 14 s (20 atoms, 3×3×3 k-mesh, spin-polarised) to 54 s (20 atoms, 4×4×4 k-mesh, spin-polarised, light settings) on 4 vCPUs (Intel Xeon), summing to 13 min.", "r²SCAN+U single point, 17 runs (spin-polarised): from 9 s (20 atoms, 4×4×4 k-mesh, light settings) to 38 s (40 atoms, 64 k-points, light settings) on 16 vCPUs, summing to 5.6 min.", "r²SCAN+U search for the lowest filling of the orbitals, 2 runs (spin-polarised, light settings): 24 s (40 atoms, 4 k-points) and 2.4 min (20 atoms, 2×2×2 k-mesh) on 4 vCPUs (Intel Xeon).", "r²SCAN+U relaxation (20 atoms, 5×5×5 k-mesh, spin-polarised, 5 steps): 16 s on 16 vCPUs (Intel Xeon).", "r²SCAN+U single point with band energies (40 atoms, 128 k-points, bands at 36 k-points, spin-polarised): 45 s on 16 vCPUs (AMD EPYC).", "Together these used 2.8 vCPU-hours."]}}